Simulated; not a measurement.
{"formula": "Sb2TeSe2", "space_group": "R3m", "property": "point defect", "of": {"defect": "Sb vacancy", "site": ["Sb", "3a", 0, 0, 0.2097]}, "method": {"name": "HSE06 supercell at one k-point, with the atoms held where r²SCAN+rVV10 left them after a search in PBEsol, and corrected for its size", "program": "VASP 6.6.1, with our DFT code for the band gap and the permittivities, and pydefect 0.10.1 for the correction", "known_error": "This sort of defect wasn't checked systematically, but donors' levels deeper than 0.1 eV were 0.3 eV from measured ones on average, and anion vacancies' 0.5 eV."}, "notes": ["Charges from +1 to −3 were calculated, in a supercell of 50 atoms whose images lie 10.9 Å apart. There, at one mean-value k-point, away from Γ, VASP relaxed 26 defect structures with PBEsol, and then, with r²SCAN+rVV10, the best at each charge that the defect held. A relaxation stops, often at its first step in the second functional, once it is predicted to gain under 4 meV more in the first or 8 meV in the second, and that gain is counted. One that runs out of steps may have up to 50 meV left. The size correction (after Kumagai and Oba) uses a static permittivity of 21 to 189 by axis. Of two sites it is on the one that is lowest at a charge of −3, by 0.23 eV in PBEsol. Its other charges were started only there, and on another site its levels may differ.", "At a charge of −1 or above, the vacancy's holes can bond the anions around it in many ways. So further starting structures brought those anions together, or moved one towards the empty site. The most promising new structures, if any, were also relaxed in r²SCAN+rVV10, and count where it finds them clearly lower. A still lower one isn't ruled out.", "A shallow level's depth isn't the hybrid's own, since the model takes its mass and permittivity from the study in r²SCAN.", "The remaining notes are on the crystal's structure and ground state.", "The ground state's two gaps alone don't show whether spin–orbit coupling has inverted the bands.", "Without spin–orbit coupling, a narrow gap in r²SCAN+rVV10 of a compound of Sb, Te, Hg or Tl can be too wide as well as too narrow.", "With spin–orbit coupling a gap in r²SCAN+rVV10 is usually too narrow, unless the bands are inverted, so it needn't be nearer the real one than the gap without."], "caution": "Some of these results are doubtful; see the notes after them.", "structure": {"cell": {"a": 4.116, "c": 29.679}, "sites": [["Sb", "3a", 0, 0, 0], ["Sb", "3a", 0, 0, 0.2097], ["Te", "3a", 0, 0, 0.3928], ["Se", "3a", 0, 0, 0.6041], ["Se", "3a", 0, 0, 0.8258]], "relaxed_in": "r²SCAN+rVV10", "starting_structure": "a calculated one from the Materials Project"}, "values": {"host_band_gap_eV": 0.64, "stable_charges": [0, -1, -2, -3], "transition_levels": [{"charges": "0/-1", "above_valence_band_eV": 0.0, "below_conduction_band_eV": 0.64, "kind": "shallow acceptor"}, {"charges": "-1/-2", "above_valence_band_eV": 0.0, "below_conduction_band_eV": 0.64, "kind": "shallow acceptor"}, {"charges": "-2/-3", "above_valence_band_eV": 0.01, "below_conduction_band_eV": 0.63, "kind": "shallow acceptor"}]}, "ground_state": {"method": "r²SCAN+rVV10", "program": "our DFT code", "energy_above_hull_meV_per_atom": 9, "magnetic_order": "none"}, "notes_on_the_results": {"notes": ["VASP then ran HSE06 on two of the defect's structures and on the perfect cell, with the atoms held. Those are the states that were stable in r²SCAN or might become so, and the hybrid hasn't tested any other charge. The valence-band top is the perfect cell's highest level, moved by r²SCAN's step from its k-point to the true top, and the gap of 0.6 eV is HSE06's by our DFT code. These values leave out spin–orbit coupling, which narrows the ground state's gap by 0.33 eV.", "As the Fermi level rises through the gap, the defect's charge goes from 0 to −1, then −2, then −3. (0/−1) is shallow: no deeper state of its hole was found, and a hydrogen-like model with a calculated band mass of 0.82 free-electron masses binds it by under 0.01 eV. (−1/−2) is shallow: no deeper state of its hole was found, and a hydrogen-like model with a calculated band mass of 0.82 free-electron masses binds it by under 0.01 eV. (−2/−3) is shallow: no deeper state of its hole was found, and a hydrogen-like model with a calculated band mass of 0.82 free-electron masses binds it by roughly 0.012 eV. No positive state was found to be stable in the gap.", "Counting from the valence-band top, the study from r²SCAN+rVV10's energies, in the same gap, has (0/−1) shallow, under 0.01 eV from the valence-band top by a hydrogen-like model; (−1/−2) shallow, under 0.01 eV from the valence-band top by a hydrogen-like model; (−2/−3) shallow, about 0.012 eV from the valence-band top by a hydrogen-like model.", "At a charge of −3, its 6 nearest Se (at first 2.81 to 2.99 Å away) move about 0.05 Å outwards.", "In HSE06 some of the charge is in a band at a charge of −2, so that state is left out.", "These further numbers aren't settled. A state at a charge of −2 isn't counted, since some of the charge is in a band. If it is counted, then by HSE06's own states, at −2 and −3, (−2/−3) lies 0.08 eV inside the valence band. The energy of so spread a hole depends on the cell. At its one k-point, the perfect crystal's highest filled level lies 0.11 eV below the valence-band top, and the hole gains up to 0.09 eV by exchange with itself.", "The remaining notes are on the crystal's structure and ground state.", "Learned potentials relaxed some other structures of this formula and put them higher, and DFT didn't calculate them, so one may still be lower."]}, "run_times": {"this_property": ["Our DFT code, r²SCAN single point, 2 runs (5 atoms): 7 s (100 k-points) and 10 s (338 k-points) on 4 vCPUs (AMD EPYC).", "Our DFT code, r²SCAN single point with band energies, 4 runs (5 atoms): from 7 s (144 k-points, bands at 4 k-points) to 17 s (200 k-points, bands at 104 k-points) on 4 vCPUs (AMD EPYC), summing to 45 s.", "Our DFT code, HSE06 single point with band energies (5 atoms, 121 k-points, bands at 8 k-points): 1.9 min on 16 vCPUs (AMD EPYC).", "Our DFT code, r²SCAN DFPT Γ-point phonons, permittivity and Born charges with their ground state (5 atoms, 338 k-points, 3,267-point k-mesh for the density and further k-points of its own for the field's response): 74 s on 16 vCPUs (AMD EPYC).", "pydefect, finite-size charge corrections, 29 runs: 2 to 5 s each on 4 vCPUs, summing to 88 s.", "Its runs, timed or not, include those on the perfect crystal, and the semilocal search for the defect's structures."]}}